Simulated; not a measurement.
{"formula": "ZrPdGa", "space_group": "P-6m2", "property": "magnetic ground state among collinear orders", "method": {"name": "r²SCAN", "program": "dft", "known_error": "On metals with no moment on V to Ni or in an f shell in our tests, it told rightly whether a magnet has a net moment or is an antiferromagnet in 4 of 7, gave moments to 7 of 18 that have no magnetic order, and made weak magnets' moments several times too large. Its competing phases and elements may have used any of our builds. Put on one zero, their energies agreed within 0.13 meV per atom in nine of ten, but about one magnetic run in fifty ended in another state."}, "notes": ["The moments are spins alone, and a site's is that within a sphere whose radius is about 0.4 of its atom's shortest bond."], "caution": "Some of these results are doubtful; see the notes after them.", "values": {"magnetic_order": "antiferromagnetic", "kind_of_order_is_decided_in_this_method": false, "net_moment_μB_per_formula_unit": 0.0, "site_moments_μB": {"Zr": [0.26, -0.26]}, "list_of_orders": [{"order": "the ground state's order (spins opposed in 2/3 of the Zr–Zr pairs at 4.40 Å)", "energy_meV_per_magnetic_atom": -2.6}, {"order": "parallel spins", "energy_meV_per_magnetic_atom": 0}, {"order": "no moments", "energy_meV_per_magnetic_atom": 8.8}]}, "structure": {"cell": {"a": 4.405, "c": 3.1}, "sites": [["Zr", "1a", 0, 0, 0], ["Pd", "1d", "1/3", "2/3", 0.5], ["Ga", "1f", "2/3", "1/3", 0.5]], "relaxed_in": "r²SCAN", "starting_structure": "a calculated one, made by putting other elements into a structure from the Materials Project or the Crystallography Open Database and relaxing it with the learned potential PET-OMat"}, "ground_state": {"method": "r²SCAN", "program": "dft", "energy_above_hull_meV_per_atom": 60}, "notes_on_the_results": {"notes": ["By their coarse meshes of k-points, the list's energies can be several meV off.", "The crystal lies 60 meV per atom above another structure of this formula, one built by analogy with a form of HfPdGe, in space group P2_1/m.", "The magnetic order is undecided, since the lowest states are too close to rank with confidence. One of them has a net moment of 0.5 μB per formula unit, and the values are for another. Spins are parallel out to 3.10 Å, and opposed in 2/3 of the Zr–Zr pairs at 4.41 Å and in 2/3 at 5.39 Å. The spins form alternating (100) layers, 3.8 Å apart. DFT often gives a metal weak moments that the real one lacks, so this one's may not be real.", "This is the lowest state found from five collinear starts. The list's distances and energies, per Zr, are from rougher runs with fewer k-points, on the structure relaxed from parallel spins. With the two compared states relaxed and with the full k-points, this state lies 2.0 meV per Zr below parallel spins."]}}